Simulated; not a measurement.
{"formula": "Na3Pu2Cl8", "space_group": "C2/m", "property": "magnetic ground state among collinear orders", "method": {"name": "r²SCAN+rVV10", "program": "dft", "known_error": "On compounds of Ce, Yb and the actinides in our tests, it told rightly whether a magnet has a net moment or is an antiferromagnet in 29 of 41, and gave moments to 30 of 43 that have no magnetic order."}, "notes": ["The moments are spins alone, and a site's is that within a sphere whose radius is about 0.4 of its atom's shortest bond.", "The values with spin–orbit coupling rest on a further run, with no atom moved and the spins started along c. All the others leave it out. A small change in an actinide's spin doesn't show that the coupling matters little.", "A partly filled 5f shell has several states in r²SCAN, and a calculation can end in one that is up to 0.1 eV per atom above the lowest, with another gap and another ranking of the magnetic orders. In our tests, r²SCAN put plutonium's dihalides, Pu₂Cl₅ and Pu₂Br₅ 50 to 150 meV per atom below mixtures of the metal and the trihalide. That is doubtful, since a study of the phase diagram of Pu and PuCl₃ found no lower chloride (Los Alamos report LADC-5728).", "The moments on plutonium are the spins alone, without the orbital moment, which opposes the spin and is usually as large or larger. The real moments on plutonium, and their order, may be quite different, or they may vanish. With five 5f electrons plutonium's real moment is about 1 μB at most, and with six it is zero, so a larger spin here doesn't mean a larger real moment.", "r²SCAN puts the filled 5f levels of plutonium too high and the empty ones too low, so the real gap may be much wider than r²SCAN's, as it was by 1.5 to 2 eV in our tests of three dioxides."], "caution": "Some of these results are doubtful; see the notes after them.", "structure": {"cell": {"a": 14.262, "b": 8.369, "c": 6.357, "beta": 110.16}, "sites": [["Na", "2a", 0, 0, 0], ["Na", "4h", 0, 0.257, 0.5], ["Pu", "4i", 0.2623, 0, 0.5535], ["Cl", "4i", 0.1147, 0, 0.7414], ["Cl", "4i", 0.3736, 0, 0.2764], ["Cl", "8j", 0.1305, 0.2252, 0.257]], "relaxed_in": "r²SCAN+rVV10", "starting_structure": "a calculated one from the Alexandria database"}, "values": {"magnetic_order": "ferromagnetic", "kind_of_order_is_decided_in_this_method": false, "net_moment_μB_per_formula_unit": 11.0, "magnetisation_T": 0.36, "site_moments_μB": {"Pu": 5.08}, "with_spin_orbit": {"sizes_of_spin_moments_μB": {"Pu": 4.92}, "net_spin_moment_μB_per_formula_unit": 10.73}, "without_it_on_the_same_k_points": {"sizes_of_spin_moments_μB": {"Pu": 5.08}, "net_spin_moment_μB_per_formula_unit": 11.0}, "list_of_orders": [{"order": "spins opposed in half of the Pu–Pu pairs at 4.26 Å, none at 7.01 Å and none at 7.27 Å", "energy_meV_per_magnetic_atom": -2.7}, {"order": "spins opposed in half of the Pu–Pu pairs at 4.26 Å, all at 7.01 Å and none at 7.27 Å", "energy_meV_per_magnetic_atom": -2.7}, {"order": "spins opposed in half of the Pu–Pu pairs at 4.26 Å, none at 7.01 Å and all at 7.27 Å", "energy_meV_per_magnetic_atom": -2.7}, {"order": "parallel spins", "energy_meV_per_magnetic_atom": 0}, {"order": "spins opposed in all of the Pu–Pu pairs at 4.26 Å, none at 7.01 Å and none at 7.27 Å", "energy_meV_per_magnetic_atom": 43}]}, "ground_state": {"method": "r²SCAN+rVV10", "program": "dft", "energy_above_hull_meV_per_atom": 98}, "notes_on_the_results": {"notes": ["By their coarse meshes of k-points, the list's energies can be several meV off.", "The magnetic order is undecided, since an order that lay near or below parallel spins in rougher runs has no final run on this structure. The values are for the lowest that has one.", "This is the lowest state found from 18 collinear starts. The list's distances and energies, per Pu, are from rougher runs with fewer k-points, on the structure to which parallel spins first relaxed. With the two compared states relaxed and with the full k-points, the best other state (spins opposed in half of the pairs at 4.26 Å, none at 7.01 Å and all at 7.27 Å) lies 2.8 meV per Pu higher. The list leaves out further states, from +0.5 up.", "Parallel spins gain 9.8 meV per Pu by a distortion that changes the crystal's symmetry, to which an opposed order led. Much of that gain may come from another filling of the f orbitals, and not from the atoms' moves.", "A distortion to a lower symmetry strains the crystal by up to 0.4% and shifts atoms by up to 0.04 Å, which is averaged out in the structure that is given. Before that averaging, Pu has 6 Cl at 2.75 to 2.87 Å.", "Another order, which lay 2.7 meV per Pu below parallel spins in the rougher runs, has no final run on this state's structure. So their lead may be smaller."]}}